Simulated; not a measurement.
{"material": "amorphous Ta₂Zr₂O₉ on Ge₇Sn", "family": "amorphous insulators on silicon, germanium and other cubic channels", "design": {"channel": "Ge7Sn", "host": "Ta", "guest": "Zr", "share": 0.5, "nitrogen": 0}, "what": "one periodic stack of amorphous Ta₂Zr₂O₉ and Ge₇Sn(001), with two interfaces", "formula": "Sn12Ta20Zr20Ge76O106", "method": "A stack is periodic, with two abrupt interfaces on Ge₇Sn(001), and has no native oxide, interlayer, hydrogen or fixed charge. The insulator has just enough extra anions to take the electrons of the faces' cut bonds. The channel is an unstrained, ordered cell of eight atoms, and not a random alloy. The insulator was melted and quenched between the faces by the learned potential PET-MAD, with every mass set to 25 u, under restraints that keep the channel whole, its back bonds free of anions, the anions apart and the film unpolarised. Then r²SCAN relaxed it for up to about eight steps at one k-point, with the channel's inner planes held, and lined up the two sides by the potentials at their atoms. The insulator's edges are medians over 6 cells of the glass alone, which PET-MAD quenched and r²SCAN relaxed. They are from PBE0 with 1/ε∞ of exact exchange, in one snapshot of PET-MAD's zero-point and 300 K vibrations. The channel's edges are HSE06's at r²SCAN's lattice, with the valence edge raised as spin–orbit coupling raises r²SCAN's. The code is our DFT code, but for the channel's lattice and spin–orbit shift and the glass's ε∞, which are VASP's.", "check_against_measurements": {"summary": "This method failed its check, against internal photoemission from one group on 12 channels and photoemission from seven groups on silicon. Between channels, a change in the insulator's conduction edge over the channel's valence edge was 0.68 eV off (root mean square), where 0.5 was allowed and predicting no change gives 0.70. A change of insulator was 0.69 eV off for electrons, against 0.64, and 0.87 for holes, against 0.92. Without silica, both were about twice as far off as predicting no change. Against internal photoemission, the conduction edges of insulators other than silica lay 0.5 eV too low on silicon, on average, and 0.5 eV too high on germanium. Barriers for holes were 0.7 eV too high on average, and Al₂O₃'s and HfO₂'s on silicon 0.9 to 2.3 eV too high. Nine of the alloy channels weren't compared, SiGe among them. The channel's gap, which the barrier for electrons subtracts, is unchecked, as are the density, the permittivity and the bonds.", "properties": {}}, "caveats": ["The potential feels no long-range field, and it sets where the ions near the interface end up, and so the interface's dipole. Melting eight pairs again in r²SCAN moved their mean barriers by up to 0.7 eV, and the standard errors leave that out.", "A stack has a gap if r²SCAN gives it over 0.3 eV at its one k-point. The others are averaged in, and the mean is unsound if they are the majority.", "By our own rule, a cell is partly crystallised if its cations' strongest Bragg peak is over half a perfect crystal's. Glassy ones have 0.15 to 0.4 of it, and some lie between.", "The hybrid's gaps of these glasses can miss those of real films by about 2 eV either way. Silica's is 9.9 eV against a measured 8.9 (Afanas'ev and Stesmans, 2000)."], "caution": "Some of these results are doubtful; see the notes after them.", "this_stack": {"electron_barrier_ev": 2.879, "hole_barrier_ev": 2.654, "r2scan_gap_at_one_k_point_ev": 0.063}, "mean_of_all_stacks": {"electron_barrier_ev": 2.338, "hole_barrier_ev": 3.195, "percent_with_a_gap": 90.0}, "partly_crystallised": false, "strongest_bragg_peak_of_the_cations": 0.205, "mean_atom_of_the_channel_faces": {"bonds_to_insulator_anions": 1.938, "bonds_to_insulator_cations": 0.0, "bonds_along_the_face": 0.125, "share_with_under_four_bonds": 0.0}, "largest_force_left_ev_angstrom": 0.68, "quench_ps": 13.8, "structure_from_learned_potential": {"lattice_angstrom": [[11.592, 0.0, 0.0], [0.0, 11.592, 0.0], [0.0, 0.0, 33.427]], "sites_fractional": [["Ge", 0.028, 0.0268, 0.448], ["Ge", 0.2328, 0.2498, 0.4334], ["Ge", 0.0298, 0.5312, 0.435], ["Ge", 0.2219, 0.7405, 0.4327], ["Ge", 0.5293, 0.0077, 0.4367], ["Ge", 0.7121, 0.2361, 0.4389], ["Ge", 0.5166, 0.4945, 0.436], ["Ge", 0.7024, 0.7166, 0.439], ["Ge", 0.1243, 0.3844, 0.3906], ["Sn", 0.3778, 0.1208, 0.3938], ["Ge", 0.1156, 0.8843, 0.3939], ["Sn", 0.3745, 0.6214, 0.3936], ["Ge", 0.6213, 0.3682, 0.3893], ["Sn", 0.8739, 0.126, 0.3996], ["Ge", 0.6233, 0.8674, 0.392], ["Sn", 0.8687, 0.6305, 0.3941], ["Ge", 0.0002, 0.2528, 0.3497], ["Ge", 0.2448, 0.9958, 0.3484], ["Ge", 0.9995, 0.7584, 0.3484], ["Ge", 0.2483, 0.4978, 0.3464], ["Ge", 0.499, 0.2503, 0.3464], ["Ge", 0.7502, 0.9955, 0.35], ["Ge", 0.5003, 0.7517, 0.3474], ["Ge", 0.7467, 0.4946, 0.348], ["Ge", 0.125, 0.125, 0.3049], ["Ge", 0.375, 0.375, 0.3049], ["Ge", 0.125, 0.625, 0.3049], ["Ge", 0.375, 0.875, 0.3049], ["Ge", 0.625, 0.125, 0.3049], ["Ge", 0.875, 0.375, 0.3049], ["Ge", 0.625, 0.625, 0.3049], ["Ge", 0.875, 0.875, 0.3049], ["Ge", 0.0041, 0.9959, 0.263], ["Ge", 0.2459, 0.2541, 0.263], ["Ge", 0.0041, 0.4959, 0.263], ["Ge", 0.2459, 0.7541, 0.263], ["Ge", 0.5041, 0.9959, 0.263], ["Ge", 0.7459, 0.2541, 0.263], ["Ge", 0.5041, 0.4959, 0.263], ["Ge", 0.7459, 0.7541, 0.263], ["Ge", 0.125, 0.375, 0.2182], ["Sn", 0.375, 0.125, 0.2182], ["Ge", 0.125, 0.875, 0.2182], ["Sn", 0.375, 0.625, 0.2182], ["Ge", 0.625, 0.375, 0.2182], ["Sn", 0.875, 0.125, 0.2182], ["Ge", 0.625, 0.875, 0.2182], ["Sn", 0.875, 0.625, 0.2182], ["Ge", 0.0041, 0.2541, 0.1734], ["Ge", 0.2459, 0.9959, 0.1734], ["Ge", 0.0041, 0.7541, 0.1734], ["Ge", 0.2459, 0.4959, 0.1734], ["Ge", 0.5041, 0.2541, 0.1734], ["Ge", 0.7459, 0.9959, 0.1734], ["Ge", 0.5041, 0.7541, 0.1734], ["Ge", 0.7459, 0.4959, 0.1734], ["Ge", 0.125, 0.125, 0.1315], ["Ge", 0.375, 0.375, 0.1315], ["Ge", 0.125, 0.625, 0.1315], ["Ge", 0.375, 0.875, 0.1315], ["Ge", 0.625, 0.125, 0.1315], ["Ge", 0.875, 0.375, 0.1315], ["Ge", 0.625, 0.625, 0.1315], ["Ge", 0.875, 0.875, 0.1315], ["Ge", 0.0103, 0.9931, 0.0881], ["Ge", 0.2447, 0.2529, 0.0874], ["Ge", 0.003, 0.5061, 0.0891], ["Ge", 0.2484, 0.751, 0.0904], ["Ge", 0.5012, 0.0047, 0.0892], ["Ge", 0.7469, 0.2497, 0.0888], ["Ge", 0.5065, 0.4973, 0.0891], ["Ge", 0.7497, 0.7566, 0.0897], ["Ge", 0.1281, 0.3898, 0.045], ["Sn", 0.3703, 0.1215, 0.04], ["Ge", 0.1141, 0.8491, 0.0458], ["Sn", 0.3839, 0.6319, 0.0434], ["Ge", 0.6299, 0.3768, 0.0448], ["Sn", 0.8918, 0.1365, 0.0427], ["Ge", 0.6381, 0.8926, 0.0488], ["Sn", 0.8784, 0.6395, 0.0392], ["Ge", 0.9773, 0.3097, 0.0012], ["Ge", 0.268, 0.9406, 0.0043], ["Ge", 0.9548, 0.7718, 0.9763], ["Ge", 0.2622, 0.4944, 0.9981], ["Ge", 0.4732, 0.2929, 0.9998], ["Ge", 0.7739, 0.9906, 0.0007], ["Ge", 0.5462, 0.7493, 0.0076], ["Ge", 0.8065, 0.4429, 0.0065], ["O", 0.974, 0.2589, 0.5074], ["O", 0.9228, 0.1476, 0.8493], ["O", 0.4511, 0.9952, 0.9321], ["O", 0.1936, 0.5643, 0.9581], ["O", 0.3648, 0.837, 0.9829], ["Zr", 0.0995, 0.3261, 0.7587], ["O", 0.623, 0.4191, 0.8695], ["O", 0.6037, 0.4906, 0.7578], ["O", 0.2514, 0.78, 0.809], ["O", 0.819, 0.412, 0.5532], ["O", 0.6722, 0.8859, 0.6451], ["Ta", 0.9646, 0.4091, 0.5293], ["O", 0.5252, 0.6554, 0.8309], ["Ta", 0.7171, 0.2987, 0.8596], ["O", 0.892, 0.7877, 0.6436], ["O", 0.8601, 0.7221, 0.5631], ["Zr", 0.3027, 0.7744, 0.7521], ["O", 0.3118, 0.8149, 0.5525], ["O", 0.0872, 0.1035, 0.5696], ["Zr", 0.1313, 0.9587, 0.9149], ["O", 0.8578, 0.7947, 0.8413], ["O", 0.8938, 0.0044, 0.6048], ["O", 0.0713, 0.8451, 0.5759], ["Ta", 0.6773, 0.6138, 0.9455], ["Ta", 0.4248, 0.8322, 0.9224], ["O", 0.7026, 0.6464, 0.891], ["O", 0.4991, 0.1307, 0.6117], ["O", 0.8573, 0.93, 0.5304], ["O", 0.9601, 0.4302, 0.7808], ["O", 0.1981, 0.014, 0.9659], ["O", 0.1311, 0.7868, 0.6532], ["O", 0.8972, 0.9107, 0.9858], ["O", 0.4143, 0.4141, 0.6779], ["Zr", 0.2026, 0.6565, 0.9071], ["O", 0.1131, 0.7966, 0.7435], ["Ta", 0.9539, 0.4209, 0.6639], ["O", 0.0337, 0.1773, 0.7755], ["Ta", 0.8277, 0.7723, 0.7837], ["O", 0.8378, 0.3187, 0.6514], ["O", 0.2943, 0.2168, 0.5604], ["O", 0.2741, 0.9119, 0.7086], ["Ta", 0.344, 0.9221, 0.5113], ["Zr", 0.7746, 0.4478, 0.7627], ["O", 0.4159, 0.0151, 0.5577], ["O", 0.6461, 0.9538, 0.5498], ["O", 0.2635, 0.8347, 0.9053], ["O", 0.4852, 0.9423, 0.4817], ["O", 0.1096, 0.3493, 0.5522], ["Zr", 0.8264, 0.6699, 0.684], ["Ta", 0.0048, 0.0589, 0.8129], ["O", 0.3124, 0.1931, 0.6514], ["O", 0.4726, 0.7652, 0.7659], ["O", 0.376, 0.4073, 0.8944], ["O", 0.5228, 0.4046, 0.5654], ["Ta", 0.6912, 0.2519, 0.6781], ["Zr", 0.2673, 0.8046, 0.6093], ["O", 0.8581, 0.5089, 0.7077], ["O", 0.8454, 0.7917, 0.726], ["O", 0.0532, 0.9487, 0.8568], ["Zr", 0.0859, 0.8142, 0.8162], ["O", 0.1146, 0.2905, 0.8698], ["O", 0.2808, 0.4849, 0.5374], ["O", 0.6329, 0.7455, 0.5779], ["O", 0.4246, 0.8009, 0.6341], ["O", 0.2798, 0.8197, 0.4721], ["Ta", 0.1816, 0.4784, 0.5848], ["O", 0.5579, 0.762, 0.9536], ["O", 0.7746, 0.4849, 0.9568], ["Zr", 0.9944, 0.692, 0.5998], ["O", 0.6899, 0.8539, 0.7929], ["O", 0.8534, 0.708, 0.9422], ["Zr", 0.8384, 0.9581, 0.6574], ["Ta", 0.3797, 0.2686, 0.6954], ["Ta", 0.3039, 0.0629, 0.8282], ["Ta", 0.9902, 0.9766, 0.5605], ["O", 0.777, 0.6225, 0.7819], ["O", 0.2697, 0.2765, 0.7353], ["O", 0.2515, 0.0452, 0.5038], ["Ta", 0.5729, 0.0925, 0.5617], ["O", 0.7212, 0.3139, 0.4833], ["O", 0.3247, 0.2191, 0.8228], ["O", 0.5315, 0.2141, 0.7012], ["O", 0.6109, 0.3528, 0.6401], ["O", 0.5399, 0.2394, 0.9565], ["O", 0.9931, 0.9822, 0.6884], ["Ta", 0.9911, 0.2359, 0.899], ["O", 0.3816, 0.6623, 0.9047], ["O", 0.5208, 0.85, 0.8784], ["O", 0.3211, 0.4196, 0.6088], ["O", 0.9948, 0.6802, 0.7925], ["O", 0.172, 0.0142, 0.7992], ["O", 0.6154, 0.5992, 0.4545], ["O", 0.2566, 0.0486, 0.8799], ["Ta", 0.3355, 0.1112, 0.601], ["Zr", 0.671, 0.3285, 0.5399], ["Zr", 0.4719, 0.5746, 0.7788], ["O", 0.6646, 0.6661, 0.6693], ["O", 0.7438, 0.3103, 0.7249], ["O", 0.9656, 0.4851, 0.4797], ["Zr", 0.2742, 0.3755, 0.8496], ["O", 0.4052, 0.4721, 0.8217], ["O", 0.2599, 0.2896, 0.484], ["Zr", 0.3828, 0.3558, 0.5249], ["O", 0.0666, 0.7087, 0.8667], ["O", 0.1167, 0.1563, 0.4494], ["O", 0.0321, 0.0224, 0.5012], ["O", 0.7467, 0.103, 0.6725], ["Zr", 0.1335, 0.1855, 0.5191], ["O", 0.3256, 0.6109, 0.7455], ["O", 0.2535, 0.9798, 0.6151], ["O", 0.705, 0.0331, 0.9564], ["O", 0.127, 0.6364, 0.4541], ["O", 0.8381, 0.3043, 0.8966], ["O", 0.1755, 0.4271, 0.7988], ["O", 0.9451, 0.9284, 0.7871], ["O", 0.5084, 0.5925, 0.6224], ["O", 0.1846, 0.639, 0.6007], ["O", 0.4724, 0.419, 0.4787], ["O", 0.1835, 0.5278, 0.8671], ["O", 0.5244, 0.2085, 0.5253], ["Zr", 0.5378, 0.8283, 0.818], ["O", 0.704, 0.189, 0.5709], ["Zr", 0.8758, 0.6772, 0.8815], ["O", 0.0168, 0.3087, 0.9504], ["Ta", 0.5828, 0.7581, 0.6309], ["O", 0.5474, 0.5301, 0.9383], ["O", 0.0807, 0.4138, 0.6272], ["O", 0.431, 0.9734, 0.8136], ["O", 0.7562, 0.3259, 0.8074], ["O", 0.9318, 0.5768, 0.6418], ["Ta", 0.1194, 0.8836, 0.6972], ["Ta", 0.4808, 0.4416, 0.6226], ["O", 0.7227, 0.771, 0.4879], ["Zr", 0.4854, 0.5294, 0.8783], ["O", 0.6337, 0.1089, 0.4528], ["Ta", 0.7445, 0.8168, 0.5407], ["O", 0.9181, 0.5237, 0.8617], ["O", 0.0459, 0.3629, 0.7044], ["O", 0.0706, 0.7966, 0.9423], ["O", 0.0247, 0.5449, 0.5617], ["Zr", 0.0439, 0.5345, 0.8224], ["O", 0.3604, 0.3839, 0.9828], ["O", 0.678, 0.6584, 0.0038], ["Zr", 0.5791, 0.1029, 0.9258], ["O", 0.0173, 0.0914, 0.9197], ["O", 0.6316, 0.164, 0.8724]]}, "structure_after_r2scan": {"lattice_angstrom": [[11.592, 0.0, 0.0], [0.0, 11.592, 0.0], [0.0, 0.0, 33.427]], "sites_fractional": [["Ge", 0.0285, 0.0254, 0.445], ["Ge", 0.2342, 0.2476, 0.432], ["Ge", 0.0307, 0.5295, 0.4339], ["Ge", 0.2211, 0.7372, 0.43], ["Ge", 0.5326, 0.0078, 0.4344], ["Ge", 0.7125, 0.2364, 0.4372], ["Ge", 0.5153, 0.4926, 0.4362], ["Ge", 0.7056, 0.7148, 0.4383], ["Ge", 0.1261, 0.3829, 0.3902], ["Sn", 0.3784, 0.1203, 0.3929], ["Ge", 0.1155, 0.8822, 0.3923], ["Sn", 0.3752, 0.6185, 0.3928], ["Ge", 0.6203, 0.3688, 0.3887], ["Sn", 0.8745, 0.1266, 0.3984], ["Ge", 0.6254, 0.8656, 0.3914], ["Sn", 0.8694, 0.6273, 0.3931], ["Ge", 0.001, 0.2534, 0.349], ["Ge", 0.2442, 0.9949, 0.3478], ["Ge", 0.9986, 0.7579, 0.3477], ["Ge", 0.2481, 0.4966, 0.3457], ["Ge", 0.4999, 0.2508, 0.3458], ["Ge", 0.7507, 0.9947, 0.3494], ["Ge", 0.5009, 0.751, 0.3472], ["Ge", 0.7455, 0.4933, 0.3473], ["Ge", 0.125, 0.125, 0.3049], ["Ge", 0.375, 0.375, 0.3049], ["Ge", 0.125, 0.625, 0.3049], ["Ge", 0.375, 0.875, 0.3049], ["Ge", 0.625, 0.125, 0.3049], ["Ge", 0.875, 0.375, 0.3049], ["Ge", 0.625, 0.625, 0.3049], ["Ge", 0.875, 0.875, 0.3049], ["Ge", 0.0041, 0.9959, 0.263], ["Ge", 0.2459, 0.2541, 0.263], ["Ge", 0.0041, 0.4959, 0.263], ["Ge", 0.2459, 0.7541, 0.263], ["Ge", 0.5041, 0.9959, 0.263], ["Ge", 0.7459, 0.2541, 0.263], ["Ge", 0.5041, 0.4959, 0.263], ["Ge", 0.7459, 0.7541, 0.263], ["Ge", 0.125, 0.375, 0.2182], ["Sn", 0.375, 0.125, 0.2182], ["Ge", 0.125, 0.875, 0.2182], ["Sn", 0.375, 0.625, 0.2182], ["Ge", 0.625, 0.375, 0.2182], ["Sn", 0.875, 0.125, 0.2182], ["Ge", 0.625, 0.875, 0.2182], ["Sn", 0.875, 0.625, 0.2182], ["Ge", 0.0041, 0.2541, 0.1734], ["Ge", 0.2459, 0.9959, 0.1734], ["Ge", 0.0041, 0.7541, 0.1734], ["Ge", 0.2459, 0.4959, 0.1734], ["Ge", 0.5041, 0.2541, 0.1734], ["Ge", 0.7459, 0.9959, 0.1734], ["Ge", 0.5041, 0.7541, 0.1734], ["Ge", 0.7459, 0.4959, 0.1734], ["Ge", 0.125, 0.125, 0.1315], ["Ge", 0.375, 0.375, 0.1315], ["Ge", 0.125, 0.625, 0.1315], ["Ge", 0.375, 0.875, 0.1315], ["Ge", 0.625, 0.125, 0.1315], ["Ge", 0.875, 0.375, 0.1315], ["Ge", 0.625, 0.625, 0.1315], ["Ge", 0.875, 0.875, 0.1315], ["Ge", 0.0073, 0.9931, 0.089], ["Ge", 0.2452, 0.2489, 0.088], ["Ge", 0.0077, 0.5017, 0.0897], ["Ge", 0.2477, 0.7497, 0.0912], ["Ge", 0.4996, 0.0046, 0.0896], ["Ge", 0.7447, 0.2481, 0.0891], ["Ge", 0.5038, 0.4982, 0.0892], ["Ge", 0.7493, 0.7553, 0.0889], ["Ge", 0.1239, 0.3796, 0.0453], ["Sn", 0.3632, 0.1129, 0.0391], ["Ge", 0.1035, 0.8415, 0.049], ["Sn", 0.3738, 0.6265, 0.0426], ["Ge", 0.6249, 0.3747, 0.0456], ["Sn", 0.883, 0.1282, 0.0419], ["Ge", 0.6305, 0.889, 0.0484], ["Sn", 0.8948, 0.6462, 0.0412], ["Ge", 0.9634, 0.3078, 0.0043], ["Ge", 0.2469, 0.9367, 0.0044], ["Ge", 0.9263, 0.756, 0.9721], ["Ge", 0.2558, 0.4826, 0.9991], ["Ge", 0.4703, 0.284, 0.0006], ["Ge", 0.7623, 0.9838, 0.9995], ["Ge", 0.5296, 0.7499, 0.0077], ["Ge", 0.7998, 0.4511, 0.0104], ["O", 0.9736, 0.2565, 0.5028], ["O", 0.9187, 0.1531, 0.8463], ["O", 0.4377, 0.9889, 0.9295], ["O", 0.1812, 0.5478, 0.9589], ["O", 0.3448, 0.836, 0.9821], ["Zr", 0.084, 0.2952, 0.7552], ["O", 0.6012, 0.4048, 0.8726], ["O", 0.5973, 0.504, 0.7612], ["O", 0.1829, 0.8069, 0.805], ["O", 0.8204, 0.4023, 0.5523], ["O", 0.6827, 0.877, 0.6362], ["Ta", 0.9632, 0.4034, 0.5267], ["O", 0.5003, 0.6482, 0.8305], ["Ta", 0.7032, 0.295, 0.8586], ["O", 0.9238, 0.7879, 0.6521], ["O", 0.8619, 0.7308, 0.5693], ["Zr", 0.2221, 0.7261, 0.7548], ["O", 0.3251, 0.8061, 0.5477], ["O", 0.0884, 0.0943, 0.5663], ["Zr", 0.103, 0.9472, 0.9162], ["O", 0.835, 0.7538, 0.828], ["O", 0.9031, 0.9862, 0.6056], ["O", 0.0733, 0.8348, 0.5672], ["Ta", 0.6556, 0.605, 0.9484], ["Ta", 0.4011, 0.825, 0.9223], ["O", 0.6629, 0.6298, 0.891], ["O", 0.4968, 0.124, 0.6089], ["O", 0.8534, 0.9297, 0.5283], ["O", 0.9457, 0.405, 0.7759], ["O", 0.1696, 0.0055, 0.9665], ["O", 0.1363, 0.7796, 0.639], ["O", 0.8787, 0.8977, 0.9824], ["O", 0.4013, 0.4018, 0.6736], ["Zr", 0.1796, 0.6455, 0.91], ["O", 0.0433, 0.7311, 0.7228], ["Ta", 0.9532, 0.4139, 0.6621], ["O", 0.981, 0.1588, 0.765], ["Ta", 0.7892, 0.8044, 0.7714], ["O", 0.834, 0.3103, 0.6518], ["O", 0.2917, 0.2093, 0.5569], ["O", 0.225, 0.8568, 0.7124], ["Ta", 0.3476, 0.9182, 0.5074], ["Zr", 0.7629, 0.4455, 0.7591], ["O", 0.4165, 0.0123, 0.5536], ["O", 0.643, 0.9414, 0.5489], ["O", 0.2373, 0.8229, 0.9062], ["O", 0.4906, 0.9395, 0.4792], ["O", 0.1061, 0.3413, 0.5494], ["Zr", 0.845, 0.6658, 0.6906], ["Ta", 0.9869, 0.0584, 0.8093], ["O", 0.3061, 0.1807, 0.6481], ["O", 0.4002, 0.7448, 0.7708], ["O", 0.3532, 0.4179, 0.8998], ["O", 0.5264, 0.4024, 0.5634], ["Ta", 0.6856, 0.2456, 0.6765], ["Zr", 0.2858, 0.7923, 0.6045], ["O", 0.8564, 0.4915, 0.705], ["O", 0.8011, 0.8432, 0.7162], ["O", 0.031, 0.9453, 0.8547], ["Zr", 0.0245, 0.7881, 0.826], ["O", 0.0994, 0.2939, 0.8762], ["O", 0.2726, 0.4801, 0.532], ["O", 0.6327, 0.7251, 0.5735], ["O", 0.4402, 0.7934, 0.6313], ["O", 0.285, 0.8164, 0.4681], ["Ta", 0.1791, 0.4699, 0.5816], ["O", 0.538, 0.7583, 0.9532], ["O", 0.7595, 0.4814, 0.9601], ["Zr", 0.0072, 0.6895, 0.5999], ["O", 0.6438, 0.8492, 0.7867], ["O", 0.8259, 0.6984, 0.937], ["Zr", 0.8333, 0.9519, 0.6599], ["Ta", 0.3695, 0.2556, 0.6926], ["Ta", 0.2845, 0.0675, 0.835], ["Ta", 0.9883, 0.9671, 0.5587], ["O", 0.7954, 0.6491, 0.7553], ["O", 0.2604, 0.2543, 0.7332], ["O", 0.2518, 0.0394, 0.4999], ["Ta", 0.5745, 0.0846, 0.5598], ["O", 0.7229, 0.3131, 0.4817], ["O", 0.34, 0.214, 0.8402], ["O", 0.5228, 0.2065, 0.698], ["O", 0.6072, 0.3421, 0.6375], ["O", 0.5314, 0.2317, 0.9559], ["O", 0.9904, 0.9805, 0.6884], ["Ta", 0.9734, 0.2298, 0.9015], ["O", 0.3606, 0.656, 0.907], ["O", 0.4872, 0.8376, 0.8755], ["O", 0.3254, 0.4044, 0.6005], ["O", 0.0265, 0.6382, 0.7935], ["O", 0.1516, 0.077, 0.8028], ["O", 0.6129, 0.601, 0.4524], ["O", 0.2283, 0.037, 0.8845], ["Ta", 0.3335, 0.1026, 0.5974], ["Zr", 0.6711, 0.3208, 0.5386], ["Zr", 0.4424, 0.5622, 0.7802], ["O", 0.6926, 0.6617, 0.6651], ["O", 0.7244, 0.3096, 0.7243], ["O", 0.9621, 0.4862, 0.4782], ["Zr", 0.2612, 0.369, 0.8548], ["O", 0.3898, 0.4605, 0.8254], ["O", 0.2614, 0.2841, 0.4825], ["Zr", 0.3794, 0.355, 0.5254], ["O", 0.0139, 0.6986, 0.8772], ["O", 0.1171, 0.1542, 0.4459], ["O", 0.0303, 0.0175, 0.4975], ["O", 0.7394, 0.0963, 0.6724], ["Zr", 0.1324, 0.1783, 0.5163], ["O", 0.2846, 0.5678, 0.7526], ["O", 0.2611, 0.9658, 0.6108], ["O", 0.6887, 0.0245, 0.9559], ["O", 0.1268, 0.6355, 0.4526], ["O", 0.8219, 0.2966, 0.8974], ["O", 0.1544, 0.3773, 0.8018], ["O", 0.9201, 0.9157, 0.7861], ["O", 0.5118, 0.5816, 0.6251], ["O", 0.1985, 0.6277, 0.5958], ["O", 0.4739, 0.4171, 0.479], ["O", 0.1621, 0.5292, 0.865], ["O", 0.5293, 0.2021, 0.5237], ["Zr", 0.4909, 0.8193, 0.815], ["O", 0.7055, 0.1803, 0.5697], ["Zr", 0.8331, 0.6502, 0.8759], ["O", 0.9984, 0.2986, 0.9532], ["Ta", 0.5966, 0.7434, 0.6273], ["O", 0.5271, 0.5198, 0.9427], ["O", 0.0822, 0.408, 0.6246], ["O", 0.3973, 0.969, 0.8152], ["O", 0.7362, 0.3304, 0.8063], ["O", 0.9411, 0.5758, 0.6436], ["Ta", 0.0814, 0.8474, 0.6869], ["Ta", 0.4793, 0.432, 0.6208], ["O", 0.7353, 0.7591, 0.4877], ["Zr", 0.4723, 0.5274, 0.8807], ["O", 0.6383, 0.1069, 0.4505], ["Ta", 0.747, 0.811, 0.5404], ["O", 0.8766, 0.5026, 0.8538], ["O", 0.0488, 0.3563, 0.7017], ["O", 0.0577, 0.7814, 0.9471], ["O", 0.0252, 0.5404, 0.5604], ["Zr", 0.026, 0.4928, 0.8212], ["O", 0.3517, 0.3702, 0.9851], ["O", 0.654, 0.6522, 0.0048], ["Zr", 0.5664, 0.0963, 0.9242], ["O", 0.9886, 0.0808, 0.9198], ["O", 0.6262, 0.1552, 0.8706]]}, "definitions": "The barrier for holes is the channel's valence edge less the insulator's, and that for electrons is the insulator's conduction edge less the channel's. By our own rule, the glass's valence edge passes over one filled level for every 20 anions, which in oxides usually puts it 0.2 to 0.7 eV under the highest, and with nitrogen can put it further. Its conduction edge passes over up to as many empty levels that are spread over fewer than ten atoms.", "notes_on_the_results": {"caveats": ["The channel has next to no gap in this calculation, and any that the real one has would lower the barrier for electrons."]}, "run_times": ["r²SCAN and HSE06 on the channel's crystal in our DFT code (8 atoms): 55 s on 16 vCPUs (Intel Xeon).", "melt, quench and vibrations of the glass with PET-MAD, 6 runs (104 atoms): 978 to 2,252 s each on 4 vCPUs (AMD EPYC, Intel Xeon).", "r²SCAN relaxation of the glass in our DFT code, 6 runs (104 atoms): 138 to 628 s each on 16 vCPUs (AMD EPYC, Intel Xeon).", "levels of the glass in our DFT code, once with HSE06 and twice with dielectric-dependent PBE0, 6 runs (104 atoms): 210 to 450 s each on 16 vCPUs (AMD EPYC).", "melt and quench of the insulator on the channel with PET-MAD, 10 runs (234 atoms): 643 to 1,625 s each on 16 vCPUs (AMD EPYC, Intel Xeon).", "r²SCAN relaxation of the stack in our DFT code, 10 runs (234 atoms): 294 to 571 s each on 16 vCPUs (AMD EPYC, Intel Xeon)."]}